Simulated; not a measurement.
{"formula": "LiBaPuS3", "space_group": "P2_1/m", "property": "refractive index and optical absorption", "method": {"name": "r²SCAN+rVV10 by independent particles, moved to HSE06's gap, without excitons, local fields, phonons or spin–orbit coupling", "program": "dft", "known_error": "We have no test on magnets, and in our tests on 54 other crystals with direct gaps over 1.2 eV, it missed the refractive index measured below the gap by 3% on average."}, "notes": ["Spin–orbit coupling, which is left out, splits a partly filled f shell, and may change the gap and this spectrum markedly.", "The onsets share the error of HSE06's gap. We have no test on such magnets, and in our tests on four magnetic dioxides of actinides HSE06 missed the measured gap by 0.3 eV on average.", "The remaining notes are on the crystal's structure and ground state.", "A partly filled 5f shell has several states in r²SCAN, and a calculation can end in one that is up to 0.1 eV per atom above the lowest, with another gap and another ranking of the magnetic orders.", "r²SCAN puts the filled 5f levels of plutonium too high and the empty ones too low, so the real gap may be much wider than r²SCAN's.", "The ground state's two gaps alone don't show whether spin–orbit coupling has inverted the bands.", "With spin–orbit coupling a gap in r²SCAN+rVV10 is usually too narrow, unless the bands are inverted, so it needn't be nearer the real one than the gap without.", "r²SCAN+rVV10 can choose the wrong magnetic order, or give one to a crystal that really has none."], "caution": "Some of these results are doubtful; see the notes after them.", "values": {"refractive_index_at_long_wavelengths": 2.28, "electronic_permittivity": 5.2, "refractive_index_at_589_nm": 2.62, "refractive_index_at_589_nm_by_polarisation": {"at 34° from a": 2.35, "at 48° from c": 2.69, "along b": 2.84}, "birefringence_at_long_wavelengths": 0.177, "birefringence_at_589_nm": 0.485, "abbe_number": null, "onset_of_direct_absorption_at_1_per_μm_eV": 1.94, "onset_above_band_gap_eV": 0.32, "onset_of_direct_absorption_at_10_per_μm_eV": 3.24, "direct_absorption_at_589_nm_per_μm": 3.4, "efficiency_of_an_ideal_solar_cell_0.5_μm_thick_by_direct_absorption_percent": 19.3}, "structure": {"cell": {"a": 8.564, "b": 4.146, "c": 8.847, "beta": 103.75}, "sites": [["Li", "2e", 0.0861, 0.25, 0.0907], ["Ba", "2e", 0.1886, 0.25, 0.7401], ["Pu", "2e", 0.6694, 0.25, 0.6626], ["S", "2e", 0.1169, 0.25, 0.366], ["S", "2e", 0.5546, 0.25, 0.3367], ["S", "2e", 0.8016, 0.25, 0.98]], "relaxed_in": "r²SCAN+rVV10", "starting_structure": "a calculated one from the Alexandria database"}, "ground_state": {"method": "r²SCAN+rVV10", "program": "dft", "energy_above_hull_meV_per_atom": 12, "magnetic_order": "ferromagnetic", "kind_of_order_is_decided_in_this_method": false}, "notes_on_the_results": {"notes": ["Every transition is moved up by 1.11 eV, which makes the least direct gap 1.62 eV, as in HSE06. That is also its band gap. The spectrum's run in the DFT code moved the transitions up by 0.93 eV, and our own script moved them from there to HSE06's direct gap, keeping their dipoles and finding the change in ε₁ by the Kramers–Kronig relation.", "The transition across r²SCAN+rVV10's least direct gap, at Γ, is forbidden or nearly so: its Kane energy 2|p|²/m is under 0.01 eV. The first transition at that point whose mean Kane energy is 1 eV or more lies 2.51 eV higher.", "Direct absorption that is under 1 per μm, but can still matter in a thick piece, begins at the least direct gap of 1.62 eV.", "Some polarisation reaches 1 per μm at 1.89 eV, and at 2.11 eV all of them do, a spread of 0.21 eV. The first polarisation lies along b and the last at 33° from a, 90° apart.", "Up to 9 eV, the mean ε₂, smoothed by 0.1 eV, has peaks of 1.3 at 2.3 eV, 1.9 at 3.4 eV, 6.2 at 6.5 eV and 6.8 at 7.8 eV.", "Light of 589 nm lies above the direct gap, so the index there is the real part of a complex one, which we haven't tested and which can change fast with the wavelength. The mean index doesn't rise from 656 nm to 486, where it is 2.50 and 2.44, so it has no Abbe number.", "The mean indices, the absorption, its onsets and the efficiency are from n and k averaged over the three principal polarisations, whose permittivities are the eigenvalues of the complex tensor. The electronic permittivity is the mean of those eigenvalues in the static limit, and so needn't be the mean index squared. At 589 nm the three polarisations have indices of 2.35, 2.69 and 2.84, and coefficients 4πk/λ of 0.98, 2.6 and 6.6 per μm. The onsets that are given for single polarisations are for linear ones, which needn't be these. Where the polarisations differ much, a real film or powder can be far from their mean, depending on its grains' size and orientation.", "Sunlight (AM1.5G) offers 24.9 mA/cm² above the band gap of 1.62 eV, of which a film 500 nm thick on a mirror, with no reflection at its front, absorbs 16.0. With only the radiative loss of a perfect absorber with that gap, a film's efficiency would be 19.3%. That is as uncertain as the absorption near the edge.", "The shift exceeds the gap that it corrects, so the strength of the absorption near the edge is uncertain. Where that absorption is strong, the index is uncertain too, even at long wavelengths. In a magnet one shift for all transitions is crude, and those within an ion's own shell, which colour many such crystals, are missing. With Pu, spin–orbit coupling could lower the edge by anything from almost nothing to about 1.2 eV, and no value from this spectrum is corrected for that. If p, d or f levels of Pu form a band edge, spin–orbit coupling mixes them, which can brighten a weak or forbidden transition, though not one that parity forbids, and can shrink the spread between polarisations. r²SCAN+rVV10 misplaces the f levels of Pu, so the transitions from or to them are unreliable.", "The HSE06 gap to which the spectrum is moved is itself unsure. Another state of the electrons lies only 0.8 meV per atom above the one that is taken, and has a gap of about 1.4 eV, so the shift hangs on a very small difference in energy.", "The remaining notes are on the crystal's structure and ground state.", "The ground state's moments on plutonium are the spins alone, without the orbital moments that spin–orbit coupling brings. The real moments on plutonium, and their order, may be quite different, or they may vanish.", "The magnetic order is undecided, since the lowest states are too close to rank with confidence.", "The gap depends on the order: in r²SCAN+rVV10 and on the same k-points, another state, with opposed spins and no net moment, has a gap that is 0.07 eV wider."]}, "run_times": {"this_property": ["HSE06 single point with band energies, 2 runs (12 atoms, 30 k-points, bands at 9 k-points, spin-polarised): 8.9 to 24 min each on 16 vCPUs (Intel Xeon).", "PBEsol+U single point, 2 runs (12 atoms, 12 k-points, spin-polarised): 19 to 25 s each on 4 vCPUs (Intel Xeon).", "PBEsol+U search for the lowest filling of the orbitals (12 atoms, 12 k-points, spin-polarised, light settings): 2.6 min on 4 vCPUs (Intel Xeon).", "r²SCAN+rVV10 single point with independent-particle optics, 2 runs (12 atoms, 140 k-points, spin-polarised): 98 s (1 k-point for the optics, 53 empty bands) and 8.7 min (90 empty bands, k·p interpolation between the k-points) on 16 vCPUs (Intel Xeon).", "Together these used 12 vCPU-hours.", "Of these, the runs added for an absorption spectrum (methods run: r²SCAN+rVV10) used 2.8 vCPU-hours.", "A calculation may also rest on runs that weren't added for it."]}}